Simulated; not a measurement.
{"formula": "NdAuSn", "space_group": "P6_3/mmc", "property": "surface energy and work function", "of": {"face": "(2 1 -3 0)", "termination": "Au (out of AuSn), with Sn (out of AuSn) at 0.51 Å and 2 Nd at 1.02 Å beneath it as cut"}, "method": {"name": "r²SCAN on a slab", "program": "our DFT code", "known_error": "In our r²SCAN tests, work functions were 0.2 eV too low on average and up to 0.7 (37 faces of 16 crystals), and five elements' mean surface energies within 21% of measurement; compounds' are untested."}, "notes": ["The surface stress is rough: in our test on one face of a metal, it went from 0.8 to 1.9 N/m with the mesh and the thickness.", "The cut isn't flat, but goes round some atoms.", "The cut breaks 16.0 Nd–Au (3.37 Å), 12.0 Nd–Sn (3.37 Å) and 6.0 Au–Sn (2.70 Å) bonds per nm², for the two new faces together.", "The slab is bare and stoichiometric. A learned potential (PET-OMat) chose its cut and starting positions, from which r²SCAN relaxed it, with its middle held. A reconstruction may have been missed, and no other thickness was tried.", "The values leave out spin–orbit coupling.", "The remaining notes are on the crystal's structure and ground state.", "A real form can lie above another if it is made at high pressure or temperature. DFT can also misrank two forms, as r²SCAN puts rutile above anatase, and hcp Co above bcc.", "Nd is calculated as trivalent, with its 4f electrons held in the core, so their moment and levels are left out. Its PAW file is pslibrary's, regenerated with an added f projector that was set by agreement with VASP.", "The ground state's values with spin–orbit coupling are our DFT code's without it, plus the changes that VASP finds in r²SCAN, since our DFT code can't add it with our PAW files that hold 4f electrons in the core."], "caution": "Some of these results are doubtful; see the notes after them.", "values": {"surface_energy_J_per_m2": 1.19, "work_function_eV": 4.04, "tensile_surface_stress_averaged_over_directions_N_per_m": 0.3, "outer_atoms_move_out_from_slab_middle_A": {"Au": -0.46}}, "structure": {"cell": {"a": 4.682, "c": 8.071}, "sites": [["Nd", "2a", 0, 0, 0], ["Au", "2c", "1/3", "2/3", 0.25], ["Sn", "2d", "1/3", "2/3", 0.75]], "relaxed_in": "r²SCAN", "starting_structure": "a calculated one from the Materials Project", "slab": {"atoms": 42, "thickness_A": 10.7, "surface_cell": {"a": 8.07, "b": 12.39, "gamma": 90.0}}}, "ground_state": {"method": "r²SCAN", "program": "our DFT code", "energy_above_hull_meV_per_atom": 75, "magnetic_order_without_4f_moments": "none"}, "notes_on_the_results": {"notes": ["Relaxed in a learned potential, the crystal itself gains a little by distorting, which may have lowered this surface energy by up to 0.11 J/m².", "Another cut of this face, which the learned potential puts about as low or lower, wasn't calculated to the end or failed a check.", "The remaining notes are on the crystal's structure and ground state.", "The crystal lies 75 meV per atom above another structure of this formula, one built by analogy with a form of SmAuSn, in space group F-43m."]}, "run_times": {"this_property": ["The learned potential PET-OMat, first guess at the structure, which DFT may not use (6 atoms): 16 s on 4 vCPUs (Intel Xeon).", "The learned potential PET-OMat, screening and relaxations of candidate slabs, 2 runs (at most 112 atoms): 5.4 min (1 face) and 5.9 min (13 faces) on 16 vCPUs (AMD EPYC).", "Our DFT code, r²SCAN relaxation in a fixed cell, 2 runs (42 atoms, 15 k-points, cell with vacuum): 1.7 min (6 steps) and 2.2 min (7 steps) on 16 vCPUs (Intel Xeon).", "Our DFT code, r²SCAN single point, 3 runs: from 72 s (6 atoms, 1,505 k-points) to 3.0 min (42 atoms, 35 k-points, cell with vacuum) on 16 vCPUs (Intel Xeon), summing to 6.6 min.", "Together these used 5.8 vCPU-hours.", "These runs were for 2 cuts of its faces together."]}}